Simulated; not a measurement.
{"formula": "Rb3TiCl6", "space_group": "P-1", "property": "magnetic ground state among collinear orders", "method": {"name": "r²SCAN+U+rVV10 (U = 1.4 eV on Ti)", "program": "dft", "known_error": "On oxides and halides with a U in our tests, it told rightly whether a magnet has a net moment or is an antiferromagnet in 158 of 184, missed measured ordered moments by 0.3 μB on average, and gave an order to 10 of 11 that really have none. Its competing phases and elements may have used any of our builds. Put on one zero, their energies agreed within 0.13 meV per atom in nine of ten, but about one magnetic run in fifty ended in another state."}, "notes": ["The moments are spins alone, and a site's is that within a sphere whose radius is about 0.4 of its atom's shortest bond.", "In our tests on five chlorides and bromides, the gap in r²SCAN with a U was up to 1.5 eV too narrow.", "A U can give moments to a compound with one d electron that really has none, as it does the metal SrVO₃, and VO₂, whose ions really pair.", "With a U, an order of the d orbitals can distort a crystal far more than it really does."], "caution": "Some of these results are doubtful; see the notes after them.", "structure": {"cell": {"a": 7.049, "b": 7.26, "c": 7.861, "alpha": 92.9, "beta": 116.49, "gamma": 116.16}, "sites": [["Rb", "1a", 0, 0, 0], ["Rb", "2i", 0.4659, 0.2279, 0.7315], ["Ti", "1g", 0, 0.5, 0.5], ["Cl", "2i", 0.0751, 0.7904, 0.3443], ["Cl", "2i", 0.1635, 0.3643, 0.3526], ["Cl", "2i", 0.4165, 0.733, 0.8028]], "relaxed_in": "r²SCAN+U+rVV10 (U = 1.4 eV on Ti)", "starting_structure": "a calculated one from the Alexandria database"}, "values": {"magnetic_order": "ferromagnetic", "kind_of_order_is_decided_in_this_method": false, "net_moment_μB_per_formula_unit": 1.0, "magnetisation_T": 0.038, "site_moments_μB": {"Ti": 0.83}, "list_of_orders": [{"order": "spins opposed in all of the Ti–Ti pairs at 7.05 Å, none at 7.26 Å and none at 7.86 Å", "energy_meV_per_magnetic_atom": -0.1}, {"order": "spins opposed in none of the Ti–Ti pairs at 7.05 Å, all at 7.26 Å and all at 7.86 Å", "energy_meV_per_magnetic_atom": -0.1}, {"order": "spins opposed in all of the Ti–Ti pairs at 7.05 Å, none at 7.26 Å and all at 7.86 Å", "energy_meV_per_magnetic_atom": -0.1}, {"order": "spins opposed in none of the Ti–Ti pairs at 7.05 Å, none at 7.26 Å and all at 7.86 Å", "energy_meV_per_magnetic_atom": -0.1}, {"order": "parallel spins", "energy_meV_per_magnetic_atom": 0}]}, "ground_state": {"method": "r²SCAN+U+rVV10", "program": "dft", "energy_above_hull_meV_per_atom": 12}, "notes_on_the_results": {"notes": ["By their coarse meshes of k-points, the list's energies can be several meV off.", "The crystal's relaxation moved far from the starting structure.", "The crystal's relaxation began in space group R-3 with 10 atoms in the primitive cell, and didn't keep that symmetry.", "Another structure of this formula, one from Alexandria in space group P2_1/c, lies 5 meV per atom below the crystal.", "The magnetic order is undecided, since the lowest states are too close to rank with confidence. One of them has opposed spins and no net moment, and the values are for another. The spins lie 7.0 Å or more apart and hardly couple, so they would be paramagnetic at all but the lowest temperatures.", "No state is clearly lower than this one, of those found from 12 collinear starts. The list's distances and energies, per Ti, are from rougher runs with fewer k-points, on the structure relaxed from parallel spins. With the full k-points, and relaxed only where that promised a gain, the best other state lies 0.2 meV per Ti lower. That is so slight that parallel spins are shown by convention. The gap depends on the order: in r²SCAN+U+rVV10 and on the same k-points, another state, with opposed spins and no net moment, has a gap that is 0.06 eV wider. The list leaves out further states, from −0.1 up.", "The electrons with a U may settle in several states, and this is the lowest that a search found in this cell. The orbitals with a U have less symmetry than the starting structure, and the atoms were free to follow."]}}